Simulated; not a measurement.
{"series": "Permittivity and gap: rutile TiO₂ with 1 Ge for Ti in 8 formula units, as a (hkl) film clamped to the lattice of MoO₂", "what_changes": "the film's plane", "about": "These values are gathered from the members' own records, and the series may have further members that aren't given here. A pair of members is compared in the methods that have both. The methods disagree on it if two put it in opposite orders, each by more than any stated margin, and it's otherwise too close to tell if one is within that margin. Signs are counted likewise. A percentage is null where the mean size is within the margin. Agreement between methods doesn't show that they're right.", "quantities": [{"quantity": "1000 over the static permittivity normal to the film", "methods_and_checks": ["DFT in VASP at 0 K, in small ordered cells, from structures that the learned potential PET-MAD proposed. Each functional has its own relaxations. A ferroelectric cell's permittivity is that of one frozen domain. So a dopant or strain that makes it more polar can lower it here, and yet raise it at room temperature, by bringing the Curie point nearer. No such permittivity has a check against measurements. Of the checks against measurements that bear on such cells, r²SCAN+rVV10 passed 1 and missed 4, as the members' records say. It missed the check of changes with doping and alloying. A doped cell is one arrangement in one shape of cell, either of which can decide the sign of a change. Undoped rutile TiO₂ is much too soft here. Its permittivity in r²SCAN+rVV10 is about 270 along a and 440 along c, against a measured 90 and 167 at room temperature, and 115 and 251 at 4 K (Samara and Peercy). So it probably turns polar too readily with strain or dopants. In PBEsol even the stress-free crystal distorts, by its vibration at (½, ½, ¼), which the real one doesn't."], "members": [{"member": "(101)", "note": "By formal charges, its ions' shifts give a polarisation in µC/cm² of 2.9 in r²SCAN+rVV10, 2.9 in PBEsol and 3.6 in the LDA. Its own record lists a doubt.", "r²SCAN+rVV10": 11.3, "PBEsol": 10.7, "LDA": 9.4}, {"member": "(110)", "note": "By formal charges, its ions' shifts give a polarisation in µC/cm² of 0.8 in r²SCAN+rVV10, 1.3 in PBEsol and 1.5 in the LDA. Its own record lists a doubt.", "r²SCAN+rVV10": 17.0, "PBEsol": 14.0, "LDA": 18.3}], "agreement": {"margin": 0.4, "all methods": {"on_each_member's_sign": {"agree": 2, "disagree": 0}, "on_each_pair's_order": {"agree": 1, "disagree": 0}}, "PBEsol against r²SCAN+rVV10": {"on_each_member's_sign": {"agree": 2, "disagree": 0}, "on_each_pair's_order": {"agree": 1, "disagree": 0}, "mean_difference": -1.8, "mean_absolute_difference_as_percent_of_the_mean_size": 12.7, "mean_absolute_difference_in_changes_between_members_as_percent_of_their_mean_size": 42.1}, "LDA against r²SCAN+rVV10": {"on_each_member's_sign": {"agree": 2, "disagree": 0}, "on_each_pair's_order": {"agree": 1, "disagree": 0}, "mean_difference": -0.3, "mean_absolute_difference_as_percent_of_the_mean_size": 11.3, "mean_absolute_difference_in_changes_between_members_as_percent_of_their_mean_size": 56.1}}}, {"quantity": "1000 over the mean static permittivity", "methods_and_checks": ["DFT in VASP at 0 K, in small ordered cells, from structures that the learned potential PET-MAD proposed. Each functional has its own relaxations. A ferroelectric cell's permittivity is that of one frozen domain. So a dopant or strain that makes it more polar can lower it here, and yet raise it at room temperature, by bringing the Curie point nearer. No such permittivity has a check against measurements. Of the checks against measurements that bear on such cells, r²SCAN+rVV10 passed 1 and missed 4, as the members' records say. It missed the check of changes with doping and alloying. A doped cell is one arrangement in one shape of cell, either of which can decide the sign of a change. Undoped rutile TiO₂ is much too soft here. Its permittivity in r²SCAN+rVV10 is about 270 along a and 440 along c, against a measured 90 and 167 at room temperature, and 115 and 251 at 4 K (Samara and Peercy). So it probably turns polar too readily with strain or dopants. In PBEsol even the stress-free crystal distorts, by its vibration at (½, ½, ¼), which the real one doesn't."], "members": [{"member": "(101)", "note": "By formal charges, its ions' shifts give a polarisation in µC/cm² of 2.9 in r²SCAN+rVV10, 2.9 in PBEsol and 3.6 in the LDA. Its own record lists a doubt.", "r²SCAN+rVV10": 9.9, "PBEsol": 10.4, "LDA": 7.4}, {"member": "(110)", "note": "By formal charges, its ions' shifts give a polarisation in µC/cm² of 0.8 in r²SCAN+rVV10, 1.3 in PBEsol and 1.5 in the LDA. Its own record lists a doubt.", "r²SCAN+rVV10": 18.0, "PBEsol": 15.7, "LDA": 17.7}], "agreement": {"margin": 0.4, "all methods": {"on_each_member's_sign": {"agree": 2, "disagree": 0}, "on_each_pair's_order": {"agree": 1, "disagree": 0}}, "PBEsol against r²SCAN+rVV10": {"on_each_member's_sign": {"agree": 2, "disagree": 0}, "on_each_pair's_order": {"agree": 1, "disagree": 0}, "mean_difference": -0.9, "mean_absolute_difference_as_percent_of_the_mean_size": 10.0, "mean_absolute_difference_in_changes_between_members_as_percent_of_their_mean_size": 34.6}, "LDA against r²SCAN+rVV10": {"on_each_member's_sign": {"agree": 2, "disagree": 0}, "on_each_pair's_order": {"agree": 1, "disagree": 0}, "mean_difference": -1.4, "mean_absolute_difference_as_percent_of_the_mean_size": 10.0, "mean_absolute_difference_in_changes_between_members_as_percent_of_their_mean_size": 27.2}}}, {"quantity": "the permittivity between fields of ±1 MV/cm normal to the film", "methods_and_checks": ["DFT in VASP at 0 K, in small ordered cells, from structures that the learned potential PET-MAD proposed. Each functional has its own relaxations. Of the checks against measurements that bear on such cells, r²SCAN+rVV10 passed none and missed 1, as the members' records say. A doped cell is one arrangement in one shape of cell, either of which can decide the sign of a change."], "members": [{"member": "(101)", "note": "Its own record lists a doubt.", "r²SCAN+rVV10": 87.9, "PBEsol": 93.7, "LDA": 107.0}, {"member": "(110)", "note": "Its own record lists a doubt.", "r²SCAN+rVV10": 58.2, "PBEsol": 70.0, "LDA": 54.1}], "agreement": {"margin": 2.6, "all methods": {"on_each_member's_sign": {"agree": 2, "disagree": 0}, "on_each_pair's_order": {"agree": 1, "disagree": 0}}, "PBEsol against r²SCAN+rVV10": {"on_each_member's_sign": {"agree": 2, "disagree": 0}, "on_each_pair's_order": {"agree": 1, "disagree": 0}, "mean_difference": 8.8, "mean_absolute_difference_as_percent_of_the_mean_size": 12.0, "mean_absolute_difference_in_changes_between_members_as_percent_of_their_mean_size": 20.2}, "LDA against r²SCAN+rVV10": {"on_each_member's_sign": {"agree": 2, "disagree": 0}, "on_each_pair's_order": {"agree": 1, "disagree": 0}, "mean_difference": 7.5, "mean_absolute_difference_as_percent_of_the_mean_size": 15.9, "mean_absolute_difference_in_changes_between_members_as_percent_of_their_mean_size": 78.1}}}, {"quantity": "the gap, in eV", "methods_and_checks": ["DFT in VASP at 0 K, in small ordered cells, from structures that the learned potential PET-MAD proposed. Each functional has its own relaxations, but for the hybrids and any G₀W₀, which are on the r²SCAN+rVV10 structures. Of the checks against measurements that bear on such cells, HSE06 passed 1 and missed none, as the members' records say. A doped cell is one arrangement in one shape of cell, either of which can decide the sign of a change."], "members": [{"member": "(101)", "note": "Its own record lists a doubt.", "r²SCAN+rVV10": 2.48, "PBEsol": 2.14, "LDA": 2.05, "HSE06": 3.7, "dielectric-dependent hybrid": 3.51}, {"member": "(110)", "note": "Its own record lists a doubt.", "r²SCAN+rVV10": 2.49, "PBEsol": 2.07, "LDA": 2.02, "HSE06": 3.71, "dielectric-dependent hybrid": 3.51}], "agreement": {"margin": 0.02, "all methods": {"on_each_member's_sign": {"agree": 2, "disagree": 0}, "on_each_pair's_order": {"agree": 0, "disagree": 0, "too_close_to_tell": 1}}, "PBEsol against r²SCAN+rVV10": {"on_each_member's_sign": {"agree": 2, "disagree": 0}, "on_each_pair's_order": {"agree": 0, "disagree": 0, "too_close_to_tell": 1}, "mean_difference": -0.38, "mean_absolute_difference_as_percent_of_the_mean_size": 15.3, "mean_absolute_difference_in_changes_between_members_as_percent_of_their_mean_size": null}, "LDA against r²SCAN+rVV10": {"on_each_member's_sign": {"agree": 2, "disagree": 0}, "on_each_pair's_order": {"agree": 0, "disagree": 0, "too_close_to_tell": 1}, "mean_difference": -0.45, "mean_absolute_difference_as_percent_of_the_mean_size": 18.1, "mean_absolute_difference_in_changes_between_members_as_percent_of_their_mean_size": null}, "HSE06 against r²SCAN+rVV10": {"on_each_member's_sign": {"agree": 2, "disagree": 0}, "on_each_pair's_order": {"agree": 0, "disagree": 0, "too_close_to_tell": 1}, "mean_difference": 1.22, "mean_absolute_difference_as_percent_of_the_mean_size": 49.1, "mean_absolute_difference_in_changes_between_members_as_percent_of_their_mean_size": null}, "dielectric-dependent hybrid against r²SCAN+rVV10": {"on_each_member's_sign": {"agree": 2, "disagree": 0}, "on_each_pair's_order": {"agree": 0, "disagree": 0, "too_close_to_tell": 1}, "mean_difference": 1.02, "mean_absolute_difference_as_percent_of_the_mean_size": 41.2, "mean_absolute_difference_in_changes_between_members_as_percent_of_their_mean_size": null}}}]}